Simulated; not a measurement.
{"formula": "C17H14N2O3", "space_group": "P-1", "property": "relaxed structure and formation energy", "method": {"name": "r²SCAN+rVV10", "program": "dft", "known_error": "On molecular and organic crystals with hydrogen in our tests, none with a Hubbard U, it put 14 formation energies 0.1 eV per atom below their measured enthalpies, and made volumes 5% too small, on average. Its competing phases and elements may have used any of our builds. Put on one zero, their energies agreed within 0.13 meV per atom in nine of ten, but about one magnetic run in fifty ended in another state."}, "notes": ["The hull is built from a list of measured and predicted phases of these elements, in the same method. Most of those were relaxed by a learned potential and then loosely by DFT, which in a few left the potential's cell as it was.", "The formation energy leaves out zero-point energy, which matters with so much hydrogen.", "The cohesive energy is relative to free atoms, and not to free molecules.", "An organic compound can lie far above the hull and still keep, since its bonds change only over high barriers.", "The groups are judged by their atoms' distances, and leave out bonds to metals.", "A label such as C1 counts that element's sites, in the structure's order.", "The formation energy is relative to graphite, H₂ molecules, O₂ molecules and N₂ molecules.", "Our list of phases has no other structure of this formula, so none was compared.", "In a crystal of molecules, the gap in r²SCAN+rVV10 was typically 35 to 45% narrower than by G₀W₀ in our tests."], "values": {"formation_energy_eV_per_atom": -0.174, "energy_above_hull_meV_per_atom": 195, "cohesive_energy_eV_per_atom": 5.23, "band_gap_eV": 2.16, "gap_is_direct": true, "least_direct_gap_eV": 2.16, "density_g_per_cm3": 1.5, "volume_Å3_per_atom": 9.04, "magnetic_order": "none", "covalent_groups_of_non_metals_per_formula_unit": {"C7H6O3": 1, "C10H8N2": 1}, "dimensions_of_bonding": 0, "is_polar": false, "nearest_neighbours_Å": {"H–O": 1.01, "C–H": 1.08, "C–O": 1.22, "C–N": 1.34, "C–C": 1.38}, "neighbours": {"C1, C3, C6, C8, C9, C10, C12 and C13": "1 H at 1.08 Å and 2 C at 1.38 to 1.40 Å (C–C–C 119 to 121°)", "C2, C4 and C5": "3 C at 1.39 to 1.49 Å", "C7": "1 O at 1.34 Å and 2 C at 1.40 Å", "C11": "2 O at 1.22 and 1.32 Å (124° apart) and 1 C at 1.49 Å", "C14, C15, C16 and C17": "1 H at 1.08 to 1.09 Å, 1 N at 1.34 Å and 1 C at 1.38 Å (N–C–C 123°)", "H1, H2, H3, H4, H5, H6, H8, H9, H11, H12, H13 and H14": "1 C at 1.08 to 1.09 Å", "H7 and H10": "1 O at 1.01 to 1.03 Å, facing 1 N at 1.63 to 1.72 Å (O–H···N 170 to 177°)", "O1 and O2": "1 H at 1.01 to 1.03 Å and 1 C at 1.32 to 1.34 Å", "O3": "1 C at 1.22 Å", "N1 and N2": "2 C at 1.34 Å (118° apart)"}, "lowest_mixture_of_other_formulas": [{"formula": "C", "share_of_atoms": 0.458}, {"formula": "NH3·H2O", "space_group": "Pbca", "share_of_atoms": 0.389, "formation_energy_eV_per_atom": -0.675}, {"formula": "H2O", "space_group": "R-3", "share_of_atoms": 0.083, "formation_energy_eV_per_atom": -1.067, "structure_is_from": "the Materials Project"}, {"formula": "CH4", "space_group": "I-43m", "share_of_atoms": 0.069, "formation_energy_eV_per_atom": -0.258, "structure_is_from": "the Materials Project"}], "energy_above_that_mixture_meV_per_atom": 195}, "structure": {"cell": {"a": 8.147, "b": 8.567, "c": 10.257, "alpha": 73.15, "beta": 71.9, "gamma": 86.02}, "sites": [["C", "2i", -0.0007, 0.1379, 0.0806], ["C", "2i", 0.0449, 0.2821, 0.9703], ["C", "2i", 0.0807, 0.628, 0.0843], ["C", "2i", 0.0855, 0.2784, 0.4593], ["C", "2i", 0.093, 0.7869, 0.4755], ["C", "2i", 0.1561, 0.3654, 0.5259], ["C", "2i", 0.1715, 0.9203, 0.8638], ["C", "2i", 0.1748, 0.8194, 0.3285], ["C", "2i", 0.1864, 0.2667, 0.3248], ["C", "2i", 0.1913, 0.8064, 0.5598], ["C", "2i", 0.23, 0.3349, 0.9117], ["C", "2i", 0.2501, 0.6868, 0.0299], ["C", "2i", 0.2958, 0.8326, 0.922], ["C", "2i", 0.3177, 0.4386, 0.4555], ["C", "2i", 0.3473, 0.3436, 0.2628], ["C", "2i", 0.3484, 0.864, 0.2738], ["C", "2i", 0.3637, 0.853, 0.4956], ["H", "2i", 0.0451, 0.514, 0.1679], ["H", "2i", 0.0986, 0.0681, 0.12], ["H", "2i", 0.0864, 0.3797, 0.6302], ["H", "2i", 0.1053, 0.8078, 0.2574], ["H", "2i", 0.1416, 0.2003, 0.2667], ["H", "2i", 0.1379, 0.7798, 0.6748], ["H", "2i", 0.3376, 0.0818, 0.7191], ["H", "2i", 0.3495, 0.6216, 0.0726], ["H", "2i", 0.3713, 0.5101, 0.5048], ["H", "2i", 0.3932, 0.4899, 0.7546], ["H", "2i", 0.4159, 0.8844, 0.1607], ["H", "2i", 0.4278, 0.8788, 0.8834], ["H", "2i", 0.425, 0.3387, 0.1572], ["H", "2i", 0.4427, 0.866, 0.5599], ["O", "2i", 0.2093, 0.0601, 0.7571], ["O", "2i", 0.265, 0.4552, 0.7914], ["O", "2i", 0.3389, 0.2721, 0.9693], ["N", "2i", 0.4127, 0.4295, 0.3258], ["N", "2i", 0.443, 0.88, 0.3553]], "relaxed_in": "r²SCAN+rVV10", "before_relaxation": {"source": "a measured one from the Crystallography Open Database", "space_group": "P-1", "cell": {"a": 8.197, "b": 8.883, "c": 10.361, "alpha": 72.21, "beta": 72.68, "gamma": 86.77}, "sites": [["C", "2i", 0.0021, 0.1402, 0.0779], ["C", "2i", 0.048, 0.2819, 0.9692], ["C", "2i", 0.0762, 0.6296, 0.0843], ["C", "2i", 0.0834, 0.2798, 0.4601], ["C", "2i", 0.0957, 0.785, 0.4742], ["C", "2i", 0.1549, 0.3674, 0.5225], ["C", "2i", 0.1674, 0.9161, 0.8667], ["C", "2i", 0.1751, 0.8196, 0.3283], ["C", "2i", 0.183, 0.2649, 0.3301], ["C", "2i", 0.1952, 0.8032, 0.557], ["C", "2i", 0.2327, 0.3346, 0.9117], ["C", "2i", 0.2449, 0.6869, 0.0297], ["C", "2i", 0.2905, 0.8295, 0.923], ["C", "2i", 0.3154, 0.4382, 0.4516], ["C", "2i", 0.3434, 0.3392, 0.2671], ["C", "2i", 0.346, 0.8661, 0.2736], ["C", "2i", 0.3657, 0.8522, 0.4925], ["H", "2i", 0.0459, 0.5314, 0.1571], ["H", "2i", 0.0872, 0.0811, 0.1148], ["H", "2i", 0.0937, 0.3781, 0.6126], ["H", "2i", 0.1118, 0.8113, 0.2673], ["H", "2i", 0.1409, 0.204, 0.2849], ["H", "2i", 0.1468, 0.7824, 0.6565], ["H", "2i", 0.3297, 0.0714, 0.7196], ["H", "2i", 0.3301, 0.6275, 0.0661], ["H", "2i", 0.3611, 0.499, 0.4948], ["H", "2i", 0.3843, 0.4832, 0.7592], ["H", "2i", 0.3979, 0.8881, 0.1744], ["H", "2i", 0.406, 0.8682, 0.8881], ["H", "2i", 0.4093, 0.328, 0.1782], ["H", "2i", 0.4313, 0.8653, 0.5502], ["O", "2i", 0.2049, 0.0551, 0.7606], ["O", "2i", 0.2669, 0.4534, 0.792], ["O", "2i", 0.34, 0.2742, 0.9691], ["N", "2i", 0.4104, 0.4264, 0.3259], ["N", "2i", 0.443, 0.8819, 0.3531]]}}, "measured": ["Measured at 100 K: a = 8.197 Å, b = 8.883 Å, c = 10.361 Å, α = 72.21°, β = 72.68° and γ = 86.77° (Shattock et al., Crystal Growth & Design, 2008; COD 4503822). The relaxed volume is 5.0% smaller. In the measured cell, the relaxed fractional coordinates put every atom but H within 0.06 Å of its measured place, and every H within 0.22 Å. A measured place of H is often rough, above all where it was found with X-rays, which hardly see H and put it too near the atom that it is bonded to."], "notes_on_the_results": {"notes": ["DFT reaches this structure both by itself and after a learned potential has taken the relaxation's first steps. No distortion of lower symmetry was looked for, except any that an order of spins or orbitals brings, so the crystal may be unstable against one.", "The strongest bonds, judged by their lengths, form separate C₁₀H₈N₂ and C₇H₆O₃ groups, and the shortest contact between those is H–N at 1.63 Å. Between atoms other than H it is O–N at 2.65 Å.", "No moments survive from a start with parallel spins.", "The band gap is direct, at the zone-boundary point k = (0, 0, 0.5). The valence bands are as high at the zone-boundary point k = (0.5, 0, 0.5), to within 0.01 eV. Here k is in the reciprocal axes of the conventional cell."]}, "run_times": {"relaxation_and_ground_state": ["The learned potential PET-MAD, first guess at the structure, which DFT may not use (72 atoms): 64 s on 4 vCPUs (AMD EPYC).", "r²SCAN+rVV10 single point, 2 runs (72 atoms, 18 k-points, spin-polarised): 29 to 38 s each on 16 vCPUs (Intel Xeon).", "r²SCAN+rVV10 relaxation, 4 runs (72 atoms): from 8 s (18 k-points, 2 steps) to 35 s (18 k-points, 16 steps) on 16 vCPUs (AMD EPYC), summing to 85 s.", "r²SCAN+rVV10 single point with band energies, 2 runs (72 atoms, 18 k-points): 11 s (bands at 30 k-points) and 17 s (bands at 78 k-points) on 16 vCPUs (AMD EPYC).", "Together these used 52 vCPU-minutes."]}}